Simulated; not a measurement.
{"formula": "Ba2Cu2CrF12", "space_group": "P-1", "property": "Bader charges", "method": {"name": "r²SCAN+U (U = 3 eV on Cu and 1 eV on Cr), with Bader's analysis of the density", "program": "our DFT code", "known_error": "In our tests on over 100 crystals, our DFT code's and VASP's mean charges of an element differed by 0.01 e in the median, and by about 0.3 e at most, in perchlorates, where our DFT code's match a calculation with all the electrons."}, "notes": ["Sites are numbered by element in the order of the structure's list, and are given only where an element's atoms differ by 0.05 e or more.", "A Bader charge is not an oxidation state: in a salt it's usually smaller, and in an alloy it also counts how the atoms share the space.", "Our own script averages the atoms' charges, and gives any maximum of the density on a bond between two like atoms of a non-metal or metalloid to those atoms.", "The remaining notes are on the crystal's structure and ground state.", "In our tests on five chlorides and bromides, the gap in r²SCAN with a U was up to 1.5 eV too narrow. We have tested no fluoride, whose gap may be several eV too narrow.", "r²SCAN+U can choose the wrong magnetic order, or give one to a crystal that really has none."], "structure": {"cell": {"a": 5.289, "b": 6.998, "c": 7.299, "alpha": 65.33, "beta": 70.03, "gamma": 72.4}, "sites": [["Ba", "2i", 0.2163, 0.291, 0.2837], ["Cu", "2i", 0.4504, 0.7153, 0.3307], ["Cr", "1a", 0, 0, 0], ["F", "2i", 0.0309, 0.7352, 0.0023], ["F", "2i", 0.0967, 0.8891, 0.2555], ["F", "2i", 0.2322, 0.4532, 0.56], ["F", "2i", 0.3292, 0.8481, 0.5312], ["F", "2i", 0.358, -0.0011, 0.8633], ["F", "2i", 0.4633, 0.4122, 0.867]], "relaxed_in": "r²SCAN+U (U = 3 eV on Cu and 1 eV on Cr)", "starting_structure": "a guess, made by putting other elements into another crystal's structure, and relaxing or resizing it with learned potentials"}, "values": {"mean_charges_e": {"Ba": 1.78, "Cu": 1.44, "Cr": 2.31, "F": -0.73}, "charges_of_unlike_sites_e": {"F1": -0.66, "F2": -0.71, "F3": -0.78, "F4": -0.77, "F5": -0.68, "F6": -0.76}, "mean_basin_volumes_Å3": {"Ba": 23.5, "Cu": 8.6, "Cr": 6.4, "F": 13.0}}, "ground_state": {"method": "r²SCAN+U", "program": "our DFT code", "energy_above_hull_meV_per_atom": 5, "magnetic_order": "antiferromagnetic"}, "run_times": {"this_property": ["Our DFT code, r²SCAN+U single point with Bader charges (34 atoms, 96 k-points, spin-polarised): 94 s on 16 vCPUs (AMD EPYC)."]}}